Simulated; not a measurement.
{"formula": "Ag2CdZn3Ga2S8", "space_group": "P1", "property": "second-order optical susceptibility", "method": {"name": "r²SCAN perturbation theory to third order, for the electrons at low frequency with the ions held", "program": "The DFT code, with our own scripts for the figures over directions", "known_error": "In our tests on 17 crystals with gaps over 1.5 eV in r²SCAN, a main entry was typically 15% from the one measured with infrared light and at worst 3 times it, in NaNO₂, and small entries were far rougher."}, "notes": ["The response has local fields but no excitons, and keeps r²SCAN's own gap, which is about 2.0 eV on its k-mesh, though a mesh can miss the band edges.", "d is half of χ⁽²⁾, in Voigt's notation with x, y and z along a, b and c. Symmetry, and Kleinman's at low frequency, gives the entries that aren't listed, and all change sign in the inverted crystal.", "A powder's d is Kurtz and Perry's root mean square over orientations, which ignores phase matching. The largest d is a size, without its sign.", "The remaining notes are on the crystal's structure and ground state.", "r²SCAN puts Cu's and Ag's filled d levels too high, so such a compound's gap is typically 0.6 to 1.1 eV too narrow, and can close."], "values": {"powder_d_pm_per_V": 7.38, "largest_d_with_pump_and_harmonic_polarised_alike_pm_per_V": 15.5, "light_polarised_for_that_d": "at θ = 86° from z and φ = 179° from x", "d_pm_per_V": {"d11": 15.3, "d12": -5.56, "d13": -5.24, "d32": 2.7, "d31": -1.97, "d22": -1.77, "d16": -0.22, "d23": 0.19, "d14": 0.18, "d33": 0.01}, "refractive_indices_for_light_polarised": {"at θ = 76° from z and φ = 89° from x": 2.382, "at θ = 16° from z and φ = −63° from x": 2.391, "at θ = 83° from z and φ = −179° from x": 2.413}, "miller_ratio_pm_per_V": 0.069}, "structure": {"cell": {"a": 6.421, "b": 6.683, "c": 7.917, "alpha": 90.15, "beta": 90.03, "gamma": 89.86}, "sites": [["Ag", "1a", 0, 0, 0], ["Ag", "1a", 0.4882, 0.3203, 0.515], ["Cd", "1a", 0.9903, 0.4999, 0.2605], ["Zn", "1a", 0.4889, 0.8412, 0.2557], ["Zn", "1a", 0.4868, 0.833, 0.7584], ["Zn", "1a", 0.9888, 0.4995, 0.7581], ["Ga", "1a", 0.4896, 0.3445, 1.0032], ["Ga", "1a", 0.985, 0.9879, 0.5137], ["S", "1a", 0.3424, 0.9647, 0.5087], ["S", "1a", 0.3532, 0.5067, 0.775], ["S", "1a", 0.3851, 0.5047, 0.2431], ["S", "1a", 0.3915, 0.0129, 0.0058], ["S", "1a", 0.8438, 0.3524, 0.9934], ["S", "1a", 0.8523, 0.8547, 0.2726], ["S", "1a", 0.8528, 0.823, 0.7412], ["S", "1a", 0.8839, 0.3138, 0.5241]], "relaxed_in": "r²SCAN", "starting_structure": "a calculated one from the Materials Project"}, "ground_state": {"method": "r²SCAN", "program": "dft", "energy_above_hull_meV_per_atom": 8, "magnetic_order": "none"}, "notes_on_the_results": {"notes": ["Miller's ratio is the powder's d over the cube of the mean linear susceptibility. The run bounds its own numerical error at 0.01 pm/V in an entry of d."]}, "run_times": {"this_property": ["r²SCAN DFPT Raman tensors and χ⁽²⁾ with their ground state (16 atoms, 48 k-points, 180-point k-mesh for the density and further k-points of its own for the field's response): 16 min on 16 vCPUs (AMD EPYC)."]}}